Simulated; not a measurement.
{"material": "I4/mmm Hf₃Te₂(001) on Pm-3m Ni₃Ge(100)", "family": "joints between two conductors", "design": {"substrate": "Ni3Ge", "film": "Hf3Te2", "fit": 1}, "method": "One abrupt interface between two stoichiometric slabs in vacuum, at 0 K, with the film strained to the substrate. Indices are on the axes of each space group's standard setting. Each crystal was relaxed beforehand in r²SCAN+rVV10 in VASP. The learned potential PET-MAD ranked its faces and endings, and with D3 chose the arrangement, and but for magnetic metals and some other magnets set the film's thinning and inner displacements and each slab's far face, which DFT holds as they are. r²SCAN+rVV10 in our DFT code (PAW, 480 eV, dipole correction) relaxed up to 6 Å on each side of the interface, and the same atoms of each slab alone, for up to three pairs of endings. The values are those of the pair with the highest work of separation less the cost of its two cuts, which is the potential's less what the bare slabs gain in DFT.", "check_against_measurements": {"summary": "The works were compared with published values for 30 pairs. The 6 pairs of solid elements, whose values rest on estimated surface energies, were 0.27 J/m² off (root mean square), but the 24 of a metal on a carbide, nitride or boride, mostly measured as liquid drops and then raised by 28% (the median by which the solid metals' calculated surface energies exceed their liquids' measured surface tensions), were 1.3 J/m² too high on average, and their differences hardly beat predicting none (1.15 against 1.26 J/m²). The work functions of 41 faces, nearly all of elements, were 0.31 eV off, and 0.11 eV too low on average. Works between other compounds, and the distance, are unchecked. About a fifth of the library was added after this comparison: most of its magnets, ordered alloys and semimetals, every crystal of over 24 atoms, and those with Pr, Nd or a noble gas.", "properties": {"work of separation": {"bar": "missed, with an error in a change of 1.18 J/m², against a bar of 0.45 and 1.44 for predicting no change", "least_change_taken_as_resolved": "1.45 J/m²"}, "contact potential": {"bar": "missed, with an error in a change of 0.41 eV, against a bar of 0.30 and 0.82 for predicting no change", "least_change_taken_as_resolved": "0.45 eV"}}}, "warnings": ["Nothing tests how far the two crystals would react in time, or whether this interface could be grown. Other faces, endings or oxygen contents can give very different values."], "substrate": {"formula": "Ni3Ge", "space_group": "Pm-3m", "lattice_lengths_A": [3.523, 3.523, 3.523], "face": "(100)", "cells_in_the_ending": 1, "outer_planes_before_relaxing": "Ni₂, NiGe at 1.8 Å", "on_the_relaxed_bare_face": "each element's outermost atom lies at a depth of 0.0 Å for Ni and 1.7 Å for Ge", "bare_work_function_eV": 5.06}, "film": {"formula": "Hf3Te2", "space_group": "I4/mmm", "lattice_lengths_A": [3.68, 3.68, 18.276], "face": "(001)", "cells_in_the_ending": 1, "outer_planes_before_relaxing": "Te, Hf at 1.3 Å", "on_the_relaxed_bare_face": "each element's outermost atom lies at a depth of 0.0 Å for Te and 1.4 Å for Hf", "note": "The lattice lengths are the unstrained crystal's, and the bare levels the strained film's.", "bare_work_function_eV": 4.0}, "fit": "1 cell of Hf₃Te₂(001) on 1 of Ni₃Ge(100), with [100] along [010], in 12.4 Å² and 26 atoms; the film is strained by −4.3% and −4.3% in the plane and +2.8% along its normal", "values": {"work_of_separation_J_per_m2": 2.23, "shortest_distance_across_A": 2.53, "contact_potential_eV": -1.06}, "standard_errors": {}, "definitions": {"work_of_separation_J_per_m2": "The energy to part the interface into two relaxed slabs, with the film still strained.", "shortest_distance_across_A": "The shortest distance between an atom of the substrate and one of the film.", "contact_potential_eV": "The film's work function less the substrate's, on the bare faces that join."}, "search": ["the learned potential PET-MAD, with D3's dispersion, relaxed 32 placings of 2 pairs of endings, and has a work of separation of 2.30 J/m² for this one", "Ni₃Ge ends, before relaxing and in one cell of its face, in Ni₂, NiGe at 1.8 Å", "Hf₃Te₂ ends, before relaxing and in one cell of its face, in Te, Hf at 1.3 Å"], "other_endings": ["in the same DFT with Ni₃Ge ending in NiGe, Ni₂ at 1.8 Å, which ranks 0.89 J/m² behind: contact potential −0.49 eV and work of separation 1.33 J/m², with a bare work function of 4.49 eV for Ni₃Ge and Te–Ni nearest across (its joined cell's furthest atom, of Te, moved 0.10 Å)"], "bonding": "shortest distance across 2.53 Å (Te–Ni, the film's atom first); contacts within 1.17 times their covalent radii and 0.7 Å of both atoms' shortest: Te–Ni 32.2 per nm² at 2.53 Å", "structure": {"cell_A": [[3.523, 0.0, 0.0], [0.0, 3.523, 0.0], [0.0, 0.0, 43.2]], "symbols": "Ni Ge Ni Ni Ni Ge Ni Ni Ni Ge Ni Ni Ni Ge Ni Ni Te Hf Hf Hf Te Te Hf Hf Hf Te", "substrate_atoms": 16, "positions_from_the_learned_potential_A": [[1.76, 1.76, 6.79], [0.0, 0.0, 6.8], [3.52, 1.76, 8.51], [1.76, 0.0, 8.51], [1.76, 1.76, 10.27], [3.52, 3.52, 10.29], [0.0, 1.76, 12.03], [1.76, 0.0, 12.03], [1.76, 1.76, 13.79], [0.0, 0.0, 13.79], [3.52, 1.76, 15.54], [1.76, 0.0, 15.54], [1.76, 1.76, 17.27], [0.0, 0.0, 17.31], [3.52, 1.76, 19.01], [1.76, 0.0, 19.02], [0.0, 0.01, 36.41], [1.76, 1.77, 35.03], [0.0, 0.0, 33.3], [1.76, 1.77, 31.55], [0.0, 0.01, 30.17], [1.76, 1.77, 27.06], [0.0, 0.01, 25.69], [1.76, 1.77, 23.95], [3.52, 0.0, 22.21], [1.76, 1.76, 20.86]], "relaxed_positions_A": [[1.76, 1.76, 6.79], [0.0, 0.0, 6.8], [3.52, 1.76, 8.51], [1.76, 0.0, 8.51], [1.76, 1.76, 10.27], [3.52, 3.52, 10.29], [0.0, 1.76, 12.03], [1.76, 0.0, 12.03], [1.76, 1.76, 13.79], [0.0, 0.0, 13.79], [3.52, 1.76, 15.55], [1.76, 0.0, 15.55], [1.76, 1.76, 17.28], [0.0, 0.0, 17.33], [3.52, 1.76, 19.04], [1.76, 0.0, 19.04], [0.0, 0.0, 36.48], [1.76, 1.76, 35.11], [0.0, 0.0, 33.38], [1.76, 1.76, 31.63], [0.0, 0.0, 30.25], [1.76, 1.76, 27.14], [0.0, 0.0, 25.76], [1.76, 1.76, 24.0], [3.52, 0.0, 22.23], [1.76, 1.76, 20.86]], "largest_force_eV_per_A": 0.012}, "run_times": ["structure search with the learned potential PET-MAD and D3 (26 atoms): 73 s on 16 vCPUs (AMD EPYC).", "r²SCAN+rVV10 relaxation of a slab in our DFT code, 5 runs (10 to 26 atoms): 36 to 171 s each on 16 vCPUs (AMD EPYC, Intel Xeon).", "r²SCAN+rVV10 single point of a slab in our DFT code, 5 runs (10 to 26 atoms): 21 to 92 s each on 16 vCPUs (AMD EPYC)."]}